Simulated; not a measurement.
{"formula": "BaCu2GeS4", "space_group": "P3_121", "property": "relaxed structure and ground state", "method": {"name": "AM05", "program": "VASP 6.6.1", "in_general": "The crystal is relaxed with density functional theory in VASP, a plane-wave PAW code, using AM05, a GGA functional, with spin. DFT starts from a learned potential's guess (PET-MAD or PET-OMat) where that lies near the starting structure, and from the starting structure too where the guess goes far. A few collinear magnetic orders are tried wherever a moment survives, and the relaxation keeps the starting symmetry unless such an order lowers it. All this is at 0 K, for perfectly ordered crystals, without zero-point energy, spin–orbit coupling, a Hubbard U or long-range dispersion forces. VASP gives the energies, forces and stresses, and our own optimiser moves the atoms and the cell, with the stress corrected for the finite cutoff."}, "values": {"volume_Å3_per_atom": 21.17, "density_g_per_cm3": 4.56, "band_gap_eV": 1.11, "least_direct_gap_eV": 1.11, "magnetic_order": "none"}, "structure": {"cell": {"a": 6.191, "c": 15.31}, "sites": [["Ba", "3a", 0.4347, 0, "1/3"], ["Cu", "6c", 0.0679, 0.4276, 0.4218], ["Ge", "3b", 0.2894, 0, "5/6"], ["S", "6c", 0.0476, 0.5354, 0.0518], ["S", "6c", 0.098, 0.7649, 0.4985]], "relaxed_in": "AM05", "starting_structure": "a measured one from the Crystallography Open Database", "before_relaxation": {"space_group": "P3_1", "cell": {"a": 6.215, "c": 15.534}, "sites": [["Ba", "3a", 0, 0.4363, 0], ["Cu", "3a", 0.0746, 0.4109, 0.7561], ["Cu", "3a", 0.4083, 0.075, 0.9097], ["Ge", "3a", 0, 0.286, 0.4991], ["S", "3a", 0.0379, 0.5199, 0.3892], ["S", "3a", 0.0931, 0.7626, 0.8316], ["S", "3a", 0.3298, 0.2375, 0.5051], ["S", "3a", 0.5166, 0.037, 0.2816]]}}, "measured": ["Measured at an unlisted temperature, in space group P3_1: a = 6.215 Å and c = 15.534 Å (Zeitschrift für Naturforschung B 34, 386, 1979; COD 7221250). The relaxed volume is 2.2% smaller. The relaxed crystal is more symmetric than the measured one: its cell's shape differs by strains of up to 0.7%, and its atoms are displaced by up to 0.15 Å."], "notes_on_the_results": {"notes": ["Relaxed BaCu₂GeS₄: space group P3_121, 24 atoms in the primitive cell, 21.17 Å³ per atom, 4.56 g/cm³", "The crystal began in space group P3_1 with 24 atoms in the primitive cell, and ended within 0.03 Å of this higher symmetry.", "Neighbours: Ba has 8 S at 3.13 to 3.22 Å. Cu has 4 S (2 at 2.31, 1 at 2.32 and 1 at 2.35 Å) [CuS₄, with angles of 97 to 129°]. Ge has 4 S at 2.25 Å [GeS₄ tetrahedron, angles 105 to 117°]. S1 has 1 Ge at 2.25 Å, 2 Cu at 2.31 and 2.35 Å and 2 Ba at 3.18 and 3.22 Å. S2 has 1 Ge at 2.25 Å, 2 Cu at 2.31 and 2.32 Å and 2 Ba at 3.13 and 3.15 Å. The shortest Ba–Cu distance is 3.39 Å, Cu–Ge 3.64 Å and Ba–Ge 3.96 Å.", "DFT ends in this structure both from the starting structure and from a learned potential's guess.", "Elemental S couldn't be calculated in AM05, so there is no formation energy.", "Magnetism: no moments survive from a start with parallel spins.", "Band gap (AM05): 1.11 eV, direct, at Γ."], "on_the_method": {"caveats": ["It was published in P3₁, but has P3₁21 within 0.1 Å."]}}, "run_times": {"this_calculation": ["The learned potential PET-MAD, first guess at the structure, which DFT may not use (24 atoms): 11 s on 4 vCPUs (Intel Xeon).", "VASP, AM05 single point, 2 runs (24 atoms, 9 k-points, spin-polarised, light settings): 73 to 76 s each on 32 vCPUs (AMD EPYC).", "The learned potential PET-OMat, finite-difference Hessian to precondition DFT's relaxation, 3 runs (24 atoms): 9 to 15 s each on 4 vCPUs (AMD EPYC), summing to 33 s.", "VASP, AM05 relaxation, 3 runs (24 atoms): from 3.4 min (9 k-points, 5 steps) to 11 min (50 k-points, 5 steps) on 32 vCPUs (AMD EPYC), summing to 22 min.", "VASP, AM05 single point with band energies (24 atoms, 32 k-points, bands at 57 k-points): 8.0 min on 32 vCPUs (AMD EPYC).", "Together these used 17 vCPU-hours."]}}